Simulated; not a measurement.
{"formula": "Eu2O2S", "space_group": "P-3m1", "property": "magnetic ordering temperature, exchange couplings and magnons", "method": {"name": "r²SCAN+U (U = 5.4 eV on Eu) linear response, with a classical Monte Carlo", "program": "The DFT code and UppASD 6.0.2", "known_error": "Our tests had too few crystals with such spins to give its error."}, "notes": ["These values belong to the calculated collinear order, which may well not be the real one, and another order would have others.", "The spins are turned slightly, with all the electrons free to relax, and the energy is mapped on E = −Σ J e·e over pairs of unit vectors, so a positive J favours parallel spins.", "The response is on a k-mesh of 243 points, with 62 empty bands and a smearing of 0.05 eV.", "The Curie–Weiss temperature is much rougher than an ordering temperature, and can have the wrong sign where couplings compete.", "The remaining notes are on the crystal's structure and ground state.", "r²SCAN can make the volume of a compound of divalent Eu 5% too small. It also binds trivalent Eu too weakly, by about 0.6 eV for each Eu atom beyond its usual error, in our test against measurement.", "r²SCAN can choose the wrong magnetic order in a metal."], "caution": "Some of these results are doubtful; see the notes after them.", "structure": {"cell": {"a": 3.886, "c": 6.721}, "sites": [["Eu", "2d", "1/3", "2/3", 0.2817], ["O", "2d", "1/3", "2/3", 0.6293], ["S", "1a", 0, 0, 0]], "relaxed_in": "r²SCAN", "starting_structure": "a calculated one from the Materials Project"}, "values": {"curie_temperature_K": null}, "ground_state": {"method": "r²SCAN", "program": "dft", "energy_above_hull_meV_per_atom": 0, "magnetic_order": "ferromagnetic"}, "notes_on_the_results": {"notes": ["None of the figures below is given as a value, since its Eu has the moment of the trivalent ion, whose real orbital moment cancels its spin, so that the real crystal may lack the model's spins on Eu.", "In this calculation it is an insulator. Its spins are Eu 6.00 μB, with what they induce around them.", "The chief couplings in meV, each with the first atom's number of such neighbours: Eu–Eu −0.13 (3 at 3.69 Å), +0.09 (6 at 3.89 Å), −0.06 (3 at 4.40 Å), −0.61 (3 at 5.87 Å), −0.01 (6 at 7.04 Å).", "All of one atom's couplings add up to: Eu −1.98 meV. The model fades them out between 7 and 14 Å, and each sum is of the faded ones, though the chief couplings are given whole.", "Cooled in UppASD, the model ends in another collinear order, 2.5 meV per spin below this order. In that state the Eu–Eu pairs at 3.69 Å that are parallel in this order have a mean cosine of −1.00, and the Eu–Eu pairs at 5.87 Å that are parallel in this order have a mean cosine of −1.00.", "In a classical Monte Carlo (UppASD) the cooled state orders at 9.6 K, against 12 K in mean field. That state isn't the collinear order that was calculated. Couplings from small turns may not hold so far from the calculated order, so they suggest only that turning some spins would lower it. The Curie–Weiss temperature is −7.7 K for these classical spins, and would be (S + 1)/S times that for quantum spins S with the same magnons.", "In our tests this response put near neighbours' couplings up to about 4 meV too far in favour of the order that it started from. With couplings as weak as these, that can decide whether the order is stable, and raise its temperature and its magnons' energies and speeds.", "The remaining notes are on the crystal's structure and ground state.", "Its Eu has a moment of about 6 μB, which marks it as trivalent, or nearly so. The real trivalent ion has no moment in its ground state, since its orbital moment, which is left out here, cancels its spin. r²SCAN also puts its one empty majority-spin 4f level at or just above the Fermi level, which closes any real gap or makes it far too narrow.", "r²SCAN puts europium's filled 4f states too high, which often closes a gap, and then makes its magnetic order unreliable. In that functional the crystal's electrons nearly fill whole bands, so the real one may well be a semiconductor."]}, "run_times": {"this_property": ["r²SCAN+U single point (5 atoms, 196 k-points, spin-polarised, light settings): 7 s on 4 vCPUs (AMD EPYC).", "r²SCAN+U single point with exchange couplings (5 atoms, 243 k-points, spin-polarised): 60 s on 16 vCPUs (AMD EPYC).", "UppASD, classical Heisenberg Monte Carlo temperature scan with the model's ground state (2 spins and 268 couplings per cell, supercells of some thousands of spins): 31 s on 16 vCPUs (AMD EPYC).", "Together these used 25 vCPU-minutes."]}}